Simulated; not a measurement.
{"formula": "USnTe4", "space_group": "Cmc2_1", "property": "Bader charges", "method": {"name": "r²SCAN+rVV10, with Bader's analysis of the density", "program": "our DFT code", "known_error": "In our tests on over 100 crystals, our DFT code's and VASP's mean charges of an element differed by 0.01 e in the median, and by about 0.3 e at most, in perchlorates, where our DFT code's match a calculation with all the electrons."}, "notes": ["Sites are numbered by element in the order of the structure's list, and are given only where an element's atoms differ by 0.05 e or more.", "A Bader charge is not an oxidation state: in a salt it's usually smaller, and in an alloy it also counts how the atoms share the space.", "Our own script averages the atoms' charges, and gives any maximum of the density on a bond between two like atoms of a non-metal or metalloid to those atoms.", "The values leave out spin–orbit coupling.", "The remaining notes are on the crystal's structure and ground state.", "A partly filled 5f shell has several states in r²SCAN, and a calculation can end in one that is up to 0.1 eV per atom above the lowest, with another gap and another ranking of the magnetic orders.", "The ground state's moments on uranium are the spins alone, without the orbital moments that spin–orbit coupling brings. The real moments on uranium, and their order, may be quite different, or they may vanish.", "r²SCAN+rVV10 can choose the wrong magnetic order, or give one to a crystal that really has none."], "caution": "The crystal's structure or ground state is in some doubt; see the notes after the results.", "values": {"mean_charges_e": {"U": 1.72, "Sn": 0.7, "Te": -0.61}, "charges_of_unlike_sites_e": {"Te1": -0.72, "Te2": -0.65, "Te3": -0.39, "Te4": -0.67}, "mean_basin_volumes_Å3": {"U": 22.0, "Sn": 26.6, "Te": 36.9}}, "structure": {"cell": {"a": 4.325, "b": 16.161, "c": 11.217}, "sites": [["U", "4a", 0, 0.0706, 0], ["Sn", "4a", 0, 0.3299, 0.1385], ["Te", "4a", 0, 0.0582, 0.7153], ["Te", "4a", 0, 0.2938, 0.4338], ["Te", "4a", 0, 0.359, 0.6793], ["Te", "4a", 0, 0.4409, 0.9248]], "relaxed_in": "r²SCAN+rVV10", "starting_structure": "a calculated one from the Alexandria database"}, "ground_state": {"method": "r²SCAN+rVV10", "program": "our DFT code", "energy_above_hull_meV_per_atom": 25, "magnetic_order": "ferromagnetic", "kind_of_order_is_decided_in_this_method": false}, "notes_on_the_results": {"notes": ["The remaining notes are on the crystal's structure and ground state.", "The magnetic order is undecided, since the lowest states are too close to rank with confidence.", "In r²SCAN+rVV10, a gap as narrow as this crystal's is often half the real one, or less."]}, "run_times": {"this_property": ["Our DFT code, r²SCAN+rVV10 single point with Bader charges (12 atoms, 120 k-points, spin-polarised): 3.4 min on 16 vCPUs (Intel Xeon)."]}}